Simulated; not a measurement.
{"formula": "Sn(IO3)4", "space_group": "P-1", "property": "point defect", "of": {"defect": "Tm on Sn's site"}, "method": {"name": "r²SCAN+rVV10 supercell at one k-point, searched from several starting structures in PBEsol, corrected for its size, and set against HSE06's band edges, with the 4f electrons of Tm held in the core, as many as Tm³⁺ has", "program": "VASP 6.6.1, with our DFT code for the band edges and the permittivity, and pydefect 0.10.1 for the correction", "known_error": "This sort of defect wasn't checked systematically, but donors' levels deeper than 0.1 eV were 0.4 eV from measured ones on average, and anion vacancies' 0.6 eV; any level at which the 4f shell of Tm gains or loses an electron is missing, and so is any charge that needs one; formation energies were 0.5 eV off for Schottky and Frenkel pairs, nearly all in halides, and a like calculation of neutral oxygen vacancies was 0.8 eV off."}, "notes": ["Charges from +3 to −1 were calculated, in a supercell of 68 atoms whose images lie 10.3 Å apart. There, at one mean-value k-point, away from Γ, VASP relaxed 15 defect structures with PBEsol, and then, with r²SCAN+rVV10, the best at each charge that the defect held. A relaxation stops, often at its first step in the second functional, once it is predicted to gain under 4 meV more in the first or 8 meV in the second, and that gain is counted. One that runs out of steps may have up to 50 meV left. The size correction (after Kumagai and Oba) uses a static permittivity of 8.3 to 13.5 by axis.", "This Tm has no valence electron left to give once the defect's charge is −1, so at +3 the further holes are on the host's atoms. Only the nearest neighbours are listed, so longer bonds may be left out.", "The remaining notes are on the crystal's structure and ground state.", "The gap in r²SCAN+rVV10 is typically 20 to 30% too narrow, by our tests."], "caution": "Some of these results are doubtful; see the notes after them.", "structure": {"cell": {"a": 5.054, "b": 6.196, "c": 8.338, "alpha": 88.43, "beta": 88.81, "gamma": 89.26}, "sites": [["Sn", "1a", 0, 0, 0], ["I", "2i", 0.0142, 0.2946, 0.6544], ["I", "2i", 0.4969, 0.2293, 0.2598], ["O", "2i", 0.1435, 0.2515, 0.8605], ["O", "2i", 0.1585, 0.563, 0.6209], ["O", "2i", 0.2143, 0.0563, 0.2], ["O", "2i", 0.2672, 0.1377, 0.5533], ["O", "2i", 0.3057, 0.7996, 0.9261], ["O", "2i", 0.3479, 0.4818, 0.2094]], "relaxed_in": "r²SCAN+rVV10", "starting_structure": "a measured one from the Crystallography Open Database"}, "values": {"stable_charges": null, "transition_levels": null, "formation_energy_with_fermi_level_at_valence_band_top_eV": null, "formation_energy_with_fermi_level_in_mid_gap_eV": null}, "ground_state": {"method": "r²SCAN+rVV10", "program": "our DFT code", "energy_above_hull_meV_per_atom": 4, "magnetic_order": "none"}, "notes_on_the_results": {"notes": ["The band edges are HSE06's, by our DFT code, 4.2 eV apart. Aligned by the mean electrostatic potential, HSE06's valence-band top lies 0.60 eV below r²SCAN+rVV10's, and its conduction-band bottom 0.29 eV above r²SCAN+rVV10's, whose gap is 3.32 eV with the supercell's settings. These values leave out spin–orbit coupling, which narrows the ground state's gap by 0.04 eV. Unless it is said below, a deep level stays put while those edges move, so its depth changes by that edge's shift.", "The defect's levels aren't settled, since at a charge of +3 the whole cell rearranged. Started from the same rearrangement, the perfect supercell gains nothing that matters in PBEsol, so the rearrangement is the defect's own, and reaches too far for this cell.", "The study goes on without counting those runs of the defect, so none of the numbers below is settled. As the Fermi level rises through the gap, the defect's charge goes from +3 to 0, then −1. (+3/0) isn't settled: it comes out 0.24 eV above the valence-band top and 3.97 eV below the conduction-band bottom, but would move towards the trapped hole's level by as much as that one is too deep, divided by its change of charge. The crossing (+3/−1) doesn't depend on that, and lies 0.40 eV above the valence-band top. (0/−1) lies 0.89 eV above the valence-band top and 3.32 eV below the conduction-band bottom: its hole traps itself on a pair of O that were 2.71 Å apart. That comes from the closed shell's own orbital, counted from the band edge, which avoids the self-interaction that spreads such a carrier. This level moves with that edge, so HSE06's shift is no part of its depth. A missing state could only deepen the acceptor level.", "At a charge of −1, it has 6 O at 2.18 Å, where Sn had 6 O at 2.05 Å. At a charge of +3, it has 7 O at 2.17 to 2.39 Å, where Sn had 6 O at 2.05 Å, and lies 0.6 Å off the site, and 2 O atoms have moved 1.2 Å off their sites, and two O have formed a bond of 1.53 Å. At a charge of 0 the defect has the trapped hole. It is shared by two O, which close from 2.71 to 2.38 Å and hold 47% and 43% of its orbital. Another bond of 2.52 Å, between one I and one O, shortens by 0.22 Å.", "Formation energy, not settled: 0.66 eV with the Fermi level in mid-gap (1.16 eV at the valence-band top and −1.45 eV at the conduction-band bottom), with chemical potentials, counted from the elements at 0 K, of −11.79 eV for Tm and −5.86 eV for Sn, in equilibrium with solid I₂O₅ from the Materials Project, solid SnO₂ from the Materials Project and solid Tm(IO₃)₃ (structure by analogy). By these energies the crystal can't form from I₂ and O₂ at 1000 K and 1 bar (−1.06 eV for I and −1.10 eV for O), so, of the growths that its competing phases allow, the one that needs the least of those gases is taken, whether or not it is the best. Where the energy is below zero, the defect would form until it had moved the Fermi level. The competing phases have Tm only as trivalent, so a real phase with another valence could raise the defect's least cost. These energies put the crystal 4 meV per atom above its competing phases of other formulas, which is within the functional's error, so it is taken as level with them, which narrows the chemical potentials' range or fixes them.", "At a charge of 0 the defect can capture an electron from the conduction-band bottom, which frees 3.32 eV. Its luminescence isn't settled, since its levels aren't, so these numbers are only for information. The atoms then move, by 4.8 amu^½ Å in mass-weighted distance, and give 1.34 eV to phonons, so the emission peaks at 1.98 eV. Of that relaxation, 0.28 eV is the correction for the cell's size, mostly for the ions' polarisation beyond it. The motion and its forces are only those within the cell. By the forces that set off that motion, the phonons' mean energy is 47 meV, and so the Huang–Rhys factor is 28. That makes the band 0.59 eV wide at half its height in the cold, and 0.70 eV at 300 K. The two states' parabolas cross 0.73 eV up, which is the classical barrier to capture without light. Any error in HSE06's gap passes into these energies.", "At a charge of +3 at least one starting structure didn't settle, or rearranged the whole cell, and is left out. The 4f electrons of Tm are held in the core, so any band edge, level or trapping that they would bring is left out.", "These further numbers aren't settled. Another state at a charge of +3 isn't counted, since the whole cell rearranged. If it is counted, then by r²SCAN+rVV10's own states, at +3, +2, +1 and −1, without the trapped one, (+3/−1) lies 0.71 eV above the valence-band top."]}, "run_times": {"this_property": ["Our DFT code, r²SCAN single point (17 atoms, 36 k-points): 15 s on 4 vCPUs (AMD EPYC).", "Our DFT code, r²SCAN single point (17 atoms, 144 k-points): 12 s on 16 vCPUs (AMD EPYC).", "Our DFT code, r²SCAN single point with band energies, 3 runs (17 atoms, 36 k-points): from 8 s (bands at 30 k-points) to 17 s (bands at 131 k-points) on 16 vCPUs (AMD EPYC), summing to 35 s.", "Our DFT code, HSE06 single point with band energies (17 atoms, 24 k-points, bands at 5 k-points): 77 s on 16 vCPUs (AMD EPYC).", "Our DFT code, r²SCAN single point with band energies (17 atoms, 72 k-points, bands at 4 k-points): 8 s on 16 vCPUs (AMD EPYC).", "Our DFT code, r²SCAN DFPT Γ-point phonons, permittivity and Born charges with their ground state (17 atoms, 36 k-points, further k-points of its own for the field's response): 36 s on 16 vCPUs (AMD EPYC).", "pydefect, finite-size charge corrections, 23 runs: 2 to 3 s each on 4 vCPUs, summing to 53 s.", "Its runs, timed or not, include those on the perfect crystal, and any on an element, but not those behind its hull of competing phases."]}}